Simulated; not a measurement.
{"formula": "NbVP", "space_group": "P-62m", "property": "optical response and colour of a metal", "method": {"name": "r²SCAN", "program": "dft", "known_error": "In our tests on 21 metals, its reflectance near 633 nm missed the measured one by 4 percentage points in the median, but by 19 to 28 in copper, TiN and AuAl₂, and in an earlier test by 38 in VN."}, "notes": ["The spectrum is that of independent particles, without local fields or spin–orbit coupling. The free electrons' damping isn't calculated, but taken as 0.1 eV. The transitions between bands are smeared by 0.1 eV, and their lifetimes, which would smooth peaks and dips, are left out.", "A reflectance is a flat surface's at normal incidence, and the colour is that of its mirror reflection in daylight. They and ε are means over polarisations. The film is free-standing and has that mean ε, and the sunlight is AM1.5G. The sphere is far smaller than the wavelength, and a value for a range is a mean over photon energy.", "The lowest plasmon is taken as the first energy at which ε₁ rises through zero with an ε₂ under 2, or under 5 if that zero is sharp. The strongest peak of energy loss can lie far higher. Over 8 eV ε₁ often grazes zero, so the plasmon can be many eV wide, and another zero could have counted. Its energy hasn't been tested against measurement."], "caution": "The crystal's structure or ground state is in some doubt; see the notes after the results.", "structure": {"cell": {"a": 6.567, "c": 3.346}, "sites": [["Nb", "3f", 0.4061, 0, 0], ["V", "3g", 0.7476, 0, 0.5], ["P", "1a", 0, 0, 0], ["P", "2d", "1/3", "2/3", 0.5]], "relaxed_in": "r²SCAN", "starting_structure": "a calculated one from the Open Quantum Materials Database"}, "values": {"unscreened_plasma_energy_of_free_electrons_eV": 1.94, "least_unscreened_plasma_energy_over_polarisations_eV": 1.73, "polarisation_of_plasmon_and_onset": "along c", "lowest_plasmon_eV": 21.64, "interband_onset_eV": null, "reflectance_percent": {"450 nm": 59, "550 nm": 64, "633 nm": 62, "650 nm": 63}, "permittivity_at_633_nm": {"ε1": 0.9, "ε2": 35}, "interband_ε2": {"0.5 eV": 89, "0.75 eV": 61, "1 eV": 42, "1.25 eV": 35, "1.5 eV": 44, "2 eV": 34, "3 eV": 20, "5 eV": 10}, "colour_CIELAB": {"L*": 83, "a*": -1, "b*": 3, "C*": 4}, "sunlight_absorbed_by_an_opaque_piece_percent": 38, "daylight_through_a_10_nm_film_percent": 13, "width_of_hyperbolic_range_eV": 0.0, "absorption_of_a_small_sphere_in_water_um2_per_um3": {"400 to 700 nm": 10, "700 to 1350 nm": 3.0}, "mean_interband_ε2_from_800_to_2500_nm": 49}, "ground_state": {"method": "r²SCAN", "program": "dft", "energy_above_hull_meV_per_atom": 32, "magnetic_order": "none"}, "notes_on_the_results": {"notes": ["The free electrons' plasma energy is 1.94 eV (1.7 across c and 2.3 along c). The plasmon is given for light polarised along c, where the crystal conducts best. That polarisation's ε₁ first rises through zero at 0.14 eV, but with an ε₂ of 199 that is too damped to count as a plasmon. The lowest zero that is sharp, or has little loss, is the plasmon at 21.64 eV.", "Up to 8 eV, the mean ε₂ of the transitions between bands has a local peak of 12 at 6.4 eV. For light polarised along c, the ε₂ of the transitions between bands is already over 1 at 0.3 eV, the lowest energy that is looked at, so no onset is given. A clear window, in which it stays under 1 just above the plasmon, is looked for only where the plasmon lies under 5 eV.", "At 633 nm, by axis, ε is −1.5 + 33i across c and 5.8 + 39i along c.", "The absorption of a small sphere of it in water has no strong, clear peak between 0.5 and 5 eV, but rises to 53 μm² per μm³ by 5 eV. The sphere's plasmon needs ε₁ near −3.5 and a small ε₂.", "From 5.44 eV to 5.88 eV, ε₁ is negative for one polarisation and positive for another, and that is the widest of several such stretches. But to count as hyperbolic it has to be larger in size than ε₂ in both, and no such range is 0.05 eV wide. Within that stretch it comes nearest at 5.68 eV, where ε is 2.0 + 6.3i across c and −1.4 + 8.4i along c.", "The remaining notes are on the crystal's structure and ground state.", "The crystal lies 32 meV per atom above another structure of this formula, one from the Materials Project in space group Pnma."]}, "run_times": {"this_property": ["r²SCAN single point with independent-particle optics (9 atoms, 637 k-points, 117 bands, k·p interpolation between the k-points): 1.7 min on 4 vCPUs (Intel Xeon)."]}}